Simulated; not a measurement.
{"material": "amorphous Sn₄₆In₂₇Zr₂₇ oxide", "nominal_atomic_percent": {"In": 9.42, "O": 65.1, "Sn": 16.06, "Zr": 9.42}, "how_its_cells_were_made": "The learned potential PET-MAD-S 1.6 cooled 6 melts of about 100 atoms (starting temperature 3700 to 4300 K) at 81 to 95 K/ps, with its pressure corrected to DFT's, to 45% of their starting temperature, and then to 300 K in a few ps. VASP, in r²SCAN+rVV10 without spin, then relaxed each glass's atoms and volume at 0 K. Springs kept the hot anions from pairing. So fast a quench leaves more disorder than a real glass has, and the composition may really crystallise or unmix.", "cell": "Number 5 of 6. One cell's values scatter about the glass's.", "atoms_in_the_cell": {"In": 10, "O": 65, "Sn": 16, "Zr": 9}, "structure": {"method": "A learned potential's quench, last relaxed in r²SCAN+rVV10 by our DFT code.", "cubic_cell_side_angstrom": 10.921, "positions_angstrom": {"In": [[1.28, 8.63, 1.07], [3.73, 9.5, 7.82], [0.54, 8.01, 8.14], [7.03, 2.0, 9.85], [1.25, 3.53, 6.72], [6.59, 10.89, 6.54], [4.09, 3.7, 0.71], [4.22, 7.14, 10.02], [8.6, 4.38, 5.27], [2.52, 3.87, 3.57]], "O": [[8.58, 10.52, 5.99], [0.46, 4.35, 0.17], [0.18, 6.97, 1.39], [2.5, 7.34, 3.65], [1.67, 2.28, 4.82], [1.33, 7.54, 6.15], [6.86, 3.25, 6.04], [5.54, 3.04, 8.51], [2.55, 0.17, 8.7], [8.64, 3.53, 9.4], [0.31, 3.62, 8.63], [10.52, 10.01, 0.62], [7.89, 7.47, 4.97], [1.33, 8.79, 9.89], [8.29, 1.0, 0.45], [4.04, 8.34, 5.94], [0.87, 1.56, 0.07], [6.15, 3.61, 0.25], [6.5, 8.72, 7.25], [10.81, 10.4, 4.79], [5.65, 7.28, 3.5], [5.52, 1.09, 4.87], [9.1, 2.56, 4.19], [10.69, 8.07, 4.19], [2.94, 2.39, 7.15], [0.43, 6.13, 8.98], [3.15, 5.57, 10.86], [2.63, 10.58, 5.46], [10.46, 4.93, 6.22], [7.92, 5.35, 7.15], [4.05, 4.87, 2.51], [4.84, 9.09, 9.63], [3.47, 8.21, 1.01], [9.45, 7.4, 7.74], [5.58, 6.6, 0.79], [0.03, 10.03, 7.91], [6.54, 9.65, 4.64], [5.98, 6.05, 9.04], [2.95, 2.43, 2.07], [4.34, 10.8, 2.41], [3.03, 7.54, 8.27], [4.12, 3.2, 4.78], [2.54, 10.66, 0.38], [2.72, 4.96, 7.84], [10.14, 1.03, 9.31], [2.07, 5.08, 5.33], [5.09, 1.02, 10.28], [6.47, 9.99, 1.22], [0.75, 4.8, 3.12], [8.41, 8.41, 2.46], [2.98, 3.05, 10.0], [8.2, 5.74, 1.44], [6.97, 4.8, 3.88], [7.64, 0.85, 8.15], [9.44, 5.69, 3.71], [10.47, 1.95, 6.54], [6.7, 2.01, 2.72], [8.48, 10.85, 2.95], [8.46, 6.14, 9.79], [8.12, 9.03, 9.99], [4.69, 0.41, 7.27], [5.18, 5.95, 6.24], [1.62, 9.99, 2.73], [9.34, 3.36, 1.17], [10.89, 1.48, 2.64]], "Sn": [[9.53, 0.47, 7.53], [8.52, 9.83, 0.86], [3.88, 1.74, 8.79], [7.61, 6.62, 3.11], [8.75, 1.86, 2.28], [6.94, 5.39, 10.85], [6.0, 3.1, 4.25], [1.8, 4.76, 9.62], [4.06, 6.85, 2.34], [6.1, 4.6, 7.44], [1.71, 0.89, 1.77], [3.58, 1.36, 5.59], [10.77, 1.44, 4.63], [0.84, 10.75, 9.8], [10.29, 2.73, 10.37], [5.94, 7.85, 5.49]], "Zr": [[9.02, 9.28, 4.33], [6.14, 10.87, 3.08], [1.64, 9.13, 4.54], [3.12, 6.44, 6.52], [7.74, 7.75, 8.62], [9.64, 5.2, 8.35], [4.56, 10.21, 0.4], [10.3, 5.28, 1.67], [0.37, 6.17, 4.63]]}}, "density": {"method": "The volume that VASP's r²SCAN+rVV10 gave after the learned potential's quench.", "known_error": "It was 4% from the measured density (root mean square) in 45 oxide glasses and dense films.", "g_per_cm3": 6.26}, "thermal_conductivity": {"method": "Calculated by the harmonic theory of Allen and Feldman, in r²SCAN+rVV10 without spin, by our plane-wave PAW DFT code. That relaxed the cell's atoms again at its volume, to 0.003 eV/Å, and found its force constants by perturbation theory, at 500 eV and Γ. They were interpolated to 4×4×4 wavevectors, with the long-ranged forces of the Born charges. A mode's diffusivity sums its couplings to the others by the heat flux, and we gave that sum's delta function a Gaussian's standard deviation of 1.1 meV, which is four spacings of the lower half of the modes. The modes have Bose–Einstein statistics, and the structure is frozen at every temperature. Anharmonicity, the long free paths of sound waves, any electrons' heat and a film's interfaces are left out.", "known_error": "It usually reads low, and it failed its check on films. For about 55 bulk oxide glasses at room temperature, it gave a median 0.8 of the measured value, and 0.65 to 1.1 for eight in ten. About a quarter of those were measured as diffusivities, which we multiplied by our own heat capacities. For 19 oxide and nitride films the median was 0.8 too, but that range was 0.5 to 1.6, and it predicted the changes between one laboratory's films no better than assuming none. In–Zn and In–Ga–Zn oxides read 0.45 to 0.75, and no oxide of Hf or Zr could be checked. Other temperatures are nearly unchecked, and the cold values can be much lower still, as Si₃N₄'s was at 100 K.", "cautions": ["Some of these results are doubtful; see the notes after them."], "at_300_k_w_per_m_k": 0.882, "along_x_y_and_z_at_300_k_w_per_m_k": [0.846, 0.906, 0.894], "by_temperature_w_per_m_k": {"100 K": 0.461, "150 K": 0.627, "200 K": 0.743, "250 K": 0.825, "300 K": 0.882, "400 K": 0.953, "500 K": 0.992, "600 K": 1.01}, "notes_on_the_results": {"cautions": ["In this cell, the Bragg reflections are near or over our limit for a glass, so there may be some crystalline order."]}}, "dielectric_response": {"method": "Perturbation theory in r²SCAN+rVV10 by our DFT code, on a shifted 2×2×2 mesh, with the ions' part from the harmonic modes at Γ. One soft mode can dominate that part in a cell.", "known_error": "These weren't themselves checked against measurements. In 356 oxide cells both constants were a median 2% above those of a method in VASP, whose static constant erred by about 25% against measured oxides. That one was 1.6 to 1.8 times too high for five of nine films with much La or Zr, and only 0.4 to 0.6 of the four highest measured constants, those of Nb₂O₅, SrTa₂O₆, LaLuO₃ and a bismuth borate.", "electronic_dielectric_constant": 4.28, "static_dielectric_constant": 15.1, "mean_born_charges_e": {"In": 3.44, "O": -2.23, "Sn": 4.14, "Zr": 4.89}}, "run_times": ["r²SCAN+rVV10 relaxation, perturbation theory with a field and Allen–Feldman sums in our DFT code (100 atoms): 550 s on 16 vCPUs (AMD EPYC)."]}